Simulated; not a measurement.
{"formula": "CoCr2O4", "space_group": "Fd-3m", "property": "the electronic and static permittivities, Born charges and optical vibrations at Γ", "method": {"name": "the dielectric response, starting from the crystal as relaxed in r²SCAN+rVV10", "program": "our DFT code", "run_in": "r²SCAN+rVV10, with HSE06's ε∞", "as_run": ["Our DFT code calculated the vibrations at Γ and the Born charges in r²SCAN+rVV10, from the forces and the Berry phases with atoms moved, for the relaxed crystal, in its magnetic order. Perturbation theory here doesn't take that functional with spin, so the electronic permittivity is HSE06's, on the same structure. In our tests HSE06's electronic permittivity was 5% below the measured one in MnO, and 7 to 25% below PBEsol+U's in four oxides."], "by_quantity": ["birefringence: HSE06, on the structure from r²SCAN+rVV10, of the electrons alone, at long wavelengths; in size", "electronic permittivity: HSE06, on the structure from r²SCAN+rVV10", "refractive index: HSE06, on the structure from r²SCAN+rVV10, of the electrons alone, at long wavelengths"], "in_general": "Perturbation theory gives the electronic permittivity and, except in most magnets, the Born charges. Where it can't take the ground state's functional, another stands in. Harmonic vibrations give the ions' part. Against measurements, r²SCAN's electronic permittivity was typically 5% off (HSE06's 2%), at worst 31% high or 66% low, and the top frequency 3%. Across 120 crystals, r²SCAN's static permittivity was typically 4% off below 20, and 21% above. Our DFT code gives the electrons' response and force constants. A repeat uses VASP. Our own scripts take slopes where runs give only forces or Berry phases, impose symmetry and sum rules, find the modes, and apply Gonze and Lee's formulas."}, "notes": ["Our DFT code calculated the vibrations at Γ and the Born charges in r²SCAN+rVV10, from the forces and the Berry phases with atoms moved, for the relaxed crystal, in its magnetic order. Perturbation theory here doesn't take that functional with spin, so the electronic permittivity is HSE06's, on the same structure. In our tests HSE06's electronic permittivity was 5% below the measured one in MnO, and 7 to 25% below PBEsol+U's in four oxides."], "values": {"electronic_permittivity": "4.74 (in HSE06, on the structure from r²SCAN+rVV10)", "static_permittivity": 10.4, "refractive_index": "2.177 (in HSE06, on the structure from r²SCAN+rVV10)", "birefringence": "0 (in HSE06, on the structure from r²SCAN+rVV10)", "lowest_optical_vibration_at_Γ_in_cm⁻¹": "195 (in r²SCAN+rVV10)", "highest_vibration_at_Γ_without_the_longitudinal_shift_in_cm⁻¹": "678 (in r²SCAN+rVV10)", "highest_vibration_at_Γ_with_the_longitudinal_shift_in_cm⁻¹": 720}, "structure": {"origin_choice": 2, "cell": {"a": 8.292}, "sites": [["Co", "8a", 0.125, 0.125, 0.125], ["Cr", "16d", 0.5, 0.5, 0.5], ["O", "32e", 0.2613, 0.2613, 0.2613]], "relaxed_in": "r²SCAN+rVV10", "starting_structure": "a measured one from the Crystallography Open Database"}, "notes_on_the_results": {"notes": ["Electronic permittivity ε∞, with the ions held: 4.74. Well below the gap and above the vibrations, the mean gives a refractive index of 2.177.", "Born charges in e, as means over directions: Co +2.40, Cr +3.26 (principal values +2.81, +2.81 and +4.17), O −2.23.", "Static permittivity, with the ions free and the cell held: 10.4. Of the 5.65 that the ions add to the mean, 4.01 comes from the vibration at 475 cm⁻¹ (kinetic energy 66% O and 34% Cr), 0.71 from that at 592 cm⁻¹ (81% O and 18% Cr) and 0.68 from that at 210 cm⁻¹ (60% Co, 27% Cr and 13% O). The polar vibrations' mean frequency, weighted by what each adds and taken over inverse squares, is 391 cm⁻¹.", "Optical vibrations at Γ, without the longitudinal shift, in cm⁻¹: 195 (×3), 198 (×3), 210* (×3), 324 (×2), 395* (×3), 432 (×3), 451 (×3), 457 (×2), 475* (×3), 488 (×2), 503, 511 (×3), 592* (×3), 599 (×3), 649, 678. Those marked * are infrared-active. The lowest one's kinetic energy is 94% Co, and the highest one's 100% O. With the field that a long polar wave brings, the highest frequency in any direction is 720 cm⁻¹, and that vibration's kinetic energy is 72% O and 25% Cr.", "For comparison, the crystal was relaxed again and calculated wholly in PBEsol, with a U of 3.32 eV on Co and 2.8 eV on Cr, without dispersion forces. Its volume there is 1.1% larger. That gives a mean electronic permittivity of 6.08 and a static one of 11.2, with the lowest vibration at 192 cm⁻¹."]}, "run_times": {"this_calculation": ["Our DFT code, r²SCAN+rVV10 finite-difference Γ-point phonons with their ground state (14 atoms, 5×5×5 k-mesh, spin-polarised): 2.0 min on 16 vCPUs (AMD EPYC).", "Our DFT code, r²SCAN+rVV10 single point with Berry-phase polarisation, 2 runs (14 atoms, 5×5×5 k-mesh, spin-polarised): 1.9 to 3.6 min each on 4 vCPUs (AMD EPYC).", "Our DFT code, r²SCAN+rVV10 single point with Berry-phase polarisation, 3 runs (14 atoms, 5×5×5 k-mesh, spin-polarised): 29 to 56 s each on 16 vCPUs, summing to 2.3 min.", "Our DFT code, HSE06 single point (14 atoms, 3×3×3 k-mesh, spin-polarised): 37 s on 16 vCPUs (Intel Xeon).", "Our DFT code, HSE06 DFPT permittivity and Born charges with their ground state (14 atoms, 3×3×3 k-mesh, spin-polarised): 2.6 min on 16 vCPUs (Intel Xeon).", "Our DFT code, PBEsol+U single point, 5 runs (14 atoms, spin-polarised): from 5 s (4×4×4 k-mesh, light settings) to 24 s (7×7×7 k-mesh) on 4 vCPUs (AMD EPYC), summing to 56 s.", "Our DFT code, PBEsol+U search for the lowest filling of the orbitals, 2 runs (14 atoms, 16 k-points, spin-polarised, light settings): 5 s each on 4 vCPUs (AMD EPYC).", "Our DFT code, PBEsol+U relaxation (14 atoms, 4×4×4 k-mesh, spin-polarised, 4 steps): 32 s on 4 vCPUs (AMD EPYC).", "Our DFT code, PBEsol+U single point with band energies, 4 runs (14 atoms, 7×7×7 k-mesh, spin-polarised): from 15 s (bands at 15 k-points) to 18 s (bands at 34 k-points) on 4 vCPUs (AMD EPYC), summing to 65 s.", "Our DFT code, PBEsol+U DFPT Γ-point phonons, permittivity and Born charges with their ground state (14 atoms, 5×5×5 k-mesh, spin-polarised): 95 s on 16 vCPUs (AMD EPYC).", "Together these used 3.0 vCPU-hours."]}}